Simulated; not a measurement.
{"formula": "Ca8Au2N3", "space_group": "C2/m", "property": "Bader charges", "method": {"name": "r²SCAN, with Bader's analysis of the density", "program": "our DFT code", "known_error": "In our tests on over 100 crystals, our DFT code's and VASP's mean charges of an element differed by 0.01 e in the median, and by about 0.3 e at most, in perchlorates, where our DFT code's match a calculation with all the electrons."}, "notes": ["Sites are numbered by element in the order of the structure's list, and are given only where an element's atoms differ by 0.05 e or more.", "A Bader charge is not an oxidation state: in a salt it's usually smaller, and in an alloy it also counts how the atoms share the space.", "Our own script averages the atoms' charges, and gives any maximum of the density on a bond between two like atoms of a non-metal or metalloid to those atoms.", "Electrons between the atoms, as in an electride, count as an atom's unless the density has a maximum there.", "The values leave out spin–orbit coupling."], "structure": {"cell": {"a": 14.11, "b": 7.36, "c": 6.375, "beta": 108.86}, "sites": [["Ca", "4i", 0.0964, 0, 0.3976], ["Ca", "4i", 0.3952, 0, 0.542], ["Ca", "8j", 0.0979, 0.226, 0.8895], ["Au", "4i", 0.2672, 0, 0.8309], ["N", "2a", 0, 0, 0], ["N", "4h", 0, 0.2527, 0.5]], "relaxed_in": "r²SCAN", "starting_structure": "a calculated one from the Alexandria database"}, "values": {"mean_charges_e": {"Ca": 1.34, "Au": -2.26, "N": -2.08}, "charges_of_unlike_sites_e": {"Ca1": 1.39, "Ca2": 1.32, "Ca3": 1.34}, "mean_basin_volumes_Å3": {"Ca": 16.0, "Au": 58.8, "N": 22.6}}, "ground_state": {"method": "r²SCAN", "program": "our DFT code", "energy_above_hull_meV_per_atom": 61, "magnetic_order": "none"}, "run_times": {"this_property": ["Our DFT code, r²SCAN single point with Bader charges (13 atoms, 320 k-points): 11 s on 16 vCPUs (AMD EPYC)."]}}